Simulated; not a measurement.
{"formula": "ZrTi2In4", "space_group": "I4/mmm", "property": "magnetic ordering temperature, exchange couplings and magnons", "method": {"name": "r²SCAN linear response, with a classical Monte Carlo", "program": "The DFT code and UppASD 6.0.2"}, "notes": ["The spins are turned slightly, with all the electrons free to relax, and the energy is mapped on E = −Σ J e·e over pairs of unit vectors, so a positive J favours parallel spins.", "The model leaves out anisotropy, which can hold a collinear order against a small gain.", "The Curie–Weiss temperature is much rougher than an ordering temperature, and can have the wrong sign where couplings compete.", "A coupling's neighbours are the number of such pairs that an atom of its first site has, on average."], "caution": "Some of these results are doubtful; see the notes after them.", "values": {"curie_temperature_K": null, "mean_field_temperature_K": null, "curie_weiss_temperature_K": 135, "model_keeps_the_order": false, "magnon_bandwidth_meV": null, "mean_spins_with_what_they_induce_μB": {"Ti": 0.71}, "chief_couplings": [{"pair": "Ti–Ti", "distance_Å": 2.89, "neighbours": 2, "J_meV": 20.2}, {"pair": "Ti–Ti", "distance_Å": 5.02, "neighbours": 4, "J_meV": 2.6}, {"pair": "Ti–Ti", "distance_Å": 5.78, "neighbours": 2, "J_meV": -5.8}, {"pair": "Ti–Ti", "distance_Å": 5.8, "neighbours": 8, "J_meV": -0.6}, {"pair": "Ti–Ti", "distance_Å": 7.66, "neighbours": 12, "J_meV": -0.6}, {"pair": "Ti–Ti", "distance_Å": 7.66, "neighbours": 4, "J_meV": 0.6}, {"pair": "Ti–Ti", "distance_Å": 10.05, "neighbours": 4, "J_meV": -1.0}, {"pair": "Ti–Ti", "distance_Å": 11.56, "neighbours": 2, "J_meV": 2.3}]}, "structure": {"cell": {"a": 7.105, "c": 5.779}, "sites": [["Zr", "2a", 0, 0, 0], ["Ti", "4d", 0, 0.5, 0.25], ["In", "8h", 0.2979, 0.2979, 0]], "relaxed_in": "r²SCAN", "starting_structure": "a calculated one from the Alexandria database"}, "ground_state": {"method": "r²SCAN", "program": "dft", "energy_above_hull_meV_per_atom": 70, "magnetic_order": "ferromagnetic", "kind_of_order_is_decided_in_this_method": false}, "notes_on_the_results": {"notes": ["In this calculation it is a metal. The moment on Zr (0.21 μB) counts as induced, and not as a spin. Induced moments are by Hirshfeld's partitioning.", "All of one atom's couplings add up to: Ti +35.0 meV. The model fades them out between 12 and 24 Å, and each sum is of the faded ones, though the chief couplings are given whole. Couplings that aren't listed change these sums markedly.", "Cooled in UppASD, the model ends in a spiral or canted state, 1.0 meV per spin below this order. That gain is 5.6% of the cooled state's energy. In that state the Ti–Ti pairs at 5.02 Å that are parallel in this order have a mean cosine of −0.61, and the Ti–Ti pairs at 7.66 Å that are parallel in this order have a mean cosine of −0.20.", "In a classical Monte Carlo (UppASD) the cooled state orders at 49 K, against 142 K in mean field. Since that state isn't the collinear order that was calculated, neither of its temperatures is given as a value. Couplings from small turns may not hold so far from the calculated order, so they suggest only that turning some spins would lower it. In one direction its order has next to no stiffness, since its layers or chains are hardly coupled or since couplings cancel, and a lone layer or chain of such spins never quite orders. So the Monte Carlo's figure is only an estimate: the temperature at which the order spreads across the finite sample that was simulated, or across one of its layers. Whether and where the real crystal orders would depend on its anisotropy and on quantum fluctuations, which are left out.", "The response is on a k-mesh of 729 points, with a smearing of 0.1 eV.", "A metal's distant couplings converge slowly. In our test on 142 metals of up to 16 atoms, by the force theorem, a k-mesh 1.5 times as fine, with the couplings faded out by 36 Å, changed the mean-field temperature by a median 1%. It changed those stiffnesses and magnon speeds that we would give as values by a median 3%, and one in ten by over 14%, and it reversed the order's stability against small turns in 9 of the metals.", "The remaining notes are on the crystal's structure and ground state.", "The magnetic order is undecided, since the lowest states are too close to rank with confidence. DFT often gives a metal weak moments that the real one lacks, so this one's may not be real."]}, "run_times": {"this_property": ["r²SCAN single point (7 atoms, 96 k-points, spin-polarised, light settings): 6 s on 4 vCPUs (AMD EPYC).", "r²SCAN single point with exchange couplings (7 atoms, 9×9×9 k-mesh, spin-polarised): 3.6 min on 8 vCPUs (Intel Xeon).", "UppASD, classical Heisenberg Monte Carlo temperature scan with the model's ground state (2 spins and 796 couplings per cell, supercells of some thousands of spins): 6.5 min on 2 vCPUs (AMD EPYC).", "Together these used 43 vCPU-minutes."]}}